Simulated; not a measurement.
{"formula": "BaPtS6", "space_group": "P-1", "property": "lattice thermal conductivity", "of": {"temperature_K": 300}, "method": {"name": "harmonic phonons by finite displacements in r²SCAN+rVV10", "program": "Our DFT code for the forces and phonopy 4.13 for the interpolation, with our own scripts for the force constants and sums", "known_error": "In our tests of r²SCAN, 11 of 136 crystals with a measured structure had an imaginary mode, and in 7 crystals whose lowest mode was at 20i to 73i cm⁻¹, VASP's lay within 9 cm⁻¹ of it."}, "notes": ["Wavevectors q are in the reciprocal axes of the conventional cell.", "The values leave out spin–orbit coupling.", "The remaining notes are on the crystal's structure and ground state.", "The gap in r²SCAN+rVV10 is typically 20 to 30% too narrow, by our tests."], "caution": "Some of these results are doubtful; see the notes after them.", "structure": {"cell": {"a": 5.566, "b": 5.915, "c": 7.54, "alpha": 107.57, "beta": 92.99, "gamma": 98.62}, "sites": [["Ba", "1a", 0, 0, 0], ["Pt", "1e", 0.5, 0.5, 0], ["S", "2i", 0.1267, 0.5593, 0.1222], ["S", "2i", 0.3304, 0.5397, 0.5507], ["S", "2i", 0.448, 0.7503, 0.8179]], "relaxed_in": "r²SCAN+rVV10", "starting_structure": "a calculated one from the Alexandria database"}, "values": {"conductivity_W_per_m_K": null}, "ground_state": {"method": "r²SCAN+rVV10", "program": "our DFT code", "energy_above_hull_meV_per_atom": 171, "magnetic_order": "none"}, "notes_on_the_results": {"notes": ["No conductivity was calculated, since the Boltzmann equation needs every phonon to be real.", "There are imaginary modes at 1 of the 8 wavevectors that were calculated. The lowest calculated mode is 14i cm⁻¹ at q = (0, 1/2, 1/2). It has 56% of its kinetic energy on S and 44% on Ba. S moves furthest. So the crystal would probably distort at 0 K, unless zero-point motion prevents it. Heat can make such a structure stable, which harmonic phonons can't show.", "The remaining notes are on the crystal's structure and ground state.", "Started from a learned potential's guess instead, DFT relaxes the crystal into another form, with space group P-1 and 26.86 Å³ per atom, which is 18 meV per atom lower, and which the energy above the hull doesn't count."]}, "run_times": {"this_property": ["Our DFT code, r²SCAN+rVV10 single point, 124 runs: from 4 s (8 atoms, 128 k-points) to 27 s (16 atoms, 64 k-points) on 16 vCPUs, summing to 30 min.", "Our DFT code, r²SCAN DFPT permittivity and Born charges with their ground state (8 atoms, 72 k-points, further k-points of its own for the field's response): 35 s on 16 vCPUs (Intel Xeon).", "phonopy, phonon spectrum and thermal properties from given force constants (8 atoms): 3 s on 4 vCPUs (Intel Xeon).", "phonopy, phonon density of states from given force constants (8 atoms): 2 s on 4 vCPUs (Intel Xeon).", "Together these used 8.1 vCPU-hours."]}}